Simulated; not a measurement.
{"formula": "Rb2CoPu3O12", "space_group": "P-1", "property": "magnetic ground state among collinear orders", "method": {"name": "r²SCAN+U (U = 2.3 eV on Co and 1 eV on Pu)", "program": "dft", "known_error": "On oxides and halides with a U in our tests, it told rightly whether a magnet has a net moment or is an antiferromagnet in 158 of 184, missed measured ordered moments by 0.3 μB on average, and gave an order to 10 of 11 that really have none."}, "notes": ["The moments are spins alone, and a site's is that within a sphere whose radius is about 0.4 of its atom's shortest bond.", "A label such as Pu2 counts that element's sites, in the structure's order.", "The values with spin–orbit coupling rest on a further run, with no atom moved and the spins started along c. All the others leave it out. A small change in an actinide's spin doesn't show that the coupling matters little.", "The moments on plutonium are the spins alone, without the orbital moment, which opposes the spin and is usually as large or larger. The real moments on plutonium, and their order, may be quite different, or they may vanish.", "In our tests on oxides, the gap in r²SCAN with a U missed measured ones by 0.5 eV on average, and was about as often too wide as too narrow.", "With spin–orbit coupling a gap in r²SCAN+U is usually too narrow, so it needn't be nearer the real one than the gap without.", "With a U, an order of the d orbitals can distort a crystal far more than it really does."], "caution": "Some of these results are doubtful; see the notes after them.", "values": {"magnetic_order": "ferromagnetic", "kind_of_order_is_decided_in_this_method": false, "net_moment_μB_per_formula_unit": 9.0, "magnetisation_T": 0.37, "site_moments_μB": {"Co": 2.84, "Pu2": 2.55, "Pu1": 1.18, "Pu3": 1.09, "O4": -0.11, "O2": 0.12, "O1": -0.05, "O6": -0.07, "O5": -0.07}, "with_spin_orbit": {"sizes_of_spin_moments_μB": {"Co": 2.84, "Pu": {"from": 1.02, "to": 2.4}}, "net_spin_moment_μB_per_formula_unit": 8.76}, "without_it_on_the_same_k_points": {"sizes_of_spin_moments_μB": {"Co": 2.84, "Pu": {"from": 1.09, "to": 2.55}}, "net_spin_moment_μB_per_formula_unit": 9.0}, "list_of_orders": [{"order": "parallel spins", "energy_meV_per_magnetic_atom": 0}, {"order": "spins opposed in none of the Pu1–Pu2 pairs at 3.63 Å, none of the Co–Pu1 pairs at 3.65 Å, none of the Co–Pu2 pairs at 3.66 Å, half of the Pu2–Pu3 pairs at 3.67 Å and half of the Co–Pu3 pairs at 3.69 Å", "energy_meV_per_magnetic_atom": 5.6}, {"order": "parallel spins on Co, Pu2 and Pu1 with Pu3 opposed", "energy_meV_per_magnetic_atom": 7.4}, {"order": "spins opposed in all of the Pu1–Pu2 pairs at 3.63 Å, none of the Co–Pu1 pairs at 3.65 Å, all of the Co–Pu2 pairs at 3.66 Å, all of the Pu2–Pu3 pairs at 3.67 Å and none of the Co–Pu3 pairs at 3.69 Å", "energy_meV_per_magnetic_atom": 17.3}]}, "structure": {"cell": {"a": 7.252, "b": 7.295, "c": 7.326, "alpha": 94.03, "beta": 115.14, "gamma": 119.62}, "sites": [["Rb", "2i", 0.2306, 0.8728, 0.6248], ["Co", "1a", 0, 0, 0], ["Pu", "1c", 0, 0.5, 0], ["Pu", "1e", 0.5, 0.5, 0], ["Pu", "1h", 0.5, 0.5, 0.5], ["O", "2i", 0.088, 0.4919, 0.8009], ["O", "2i", 0.1292, 0.8346, 0.0479], ["O", "2i", 0.2253, 0.1923, 0.3287], ["O", "2i", 0.2632, 0.1968, 0.9165], ["O", "2i", 0.3328, 0.5254, 0.6249], ["O", "2i", 0.3651, 0.6017, 0.2153]], "relaxed_in": "r²SCAN+U (U = 2.3 eV on Co and 1 eV on Pu)", "starting_structure": "a calculated one from the Alexandria database"}, "ground_state": {"method": "r²SCAN+U", "program": "dft", "energy_above_hull_meV_per_atom": 72}, "notes_on_the_results": {"notes": ["By their coarse meshes of k-points, the list's energies can be several meV off.", "The crystal's relaxation moved far from the starting structure.", "The crystal's relaxation began in space group R-3m with 18 atoms in the primitive cell, and didn't keep that symmetry.", "This is the lowest state found from 39 collinear starts. The list's distances and energies, per Co or Pu atom, are from rougher runs with fewer k-points, on one structure close to the final one. With the two compared states relaxed and with the full k-points, the best other state lies 5.5 meV per Co or Pu atom higher. The list leaves out further states, from +9.0 up.", "The electrons with a U may settle in several states, and this is the lowest that a search found in this cell. The orbitals with a U have less symmetry than the starting structure, and the atoms were free to follow."]}}